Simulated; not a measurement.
{"formula": "Gd2Si2O7", "space_group": "Pnma", "property": "electric field gradients and quadrupole couplings", "method": {"name": "r²SCAN", "program": "dft", "known_error": "In our tests on 74 crystals, none a known magnet or with a U, 83 quadrupole couplings lay typically 10% from the measured ones, but small ones can be far off, and in four salts with nearly degenerate d orbitals Fe's Mössbauer splittings were mostly 1.6 to 3 times too large."}, "notes": ["The gradients are for atoms at rest. Vzz is the tensor's principal value of largest size. A coupling is the size of eQVzz/h, for the isotope's tabulated quadrupole moment Q (Stone, IAEA, INDC(NDS)-0833, 2021). A site's number counts its element's sites in the structure's order.", "Spin–orbit coupling is left out, which can move the gradients at and beside Gd. In our tests it moved some heavy elements' by next to nothing, and Bi's in Bi₂Se₃ by over half.", "The gradient at Gd is less sure than the known error says: in our tests on three metals, Gd's was 0.4 to 1.6 times the measured one.", "The gradients are those of the magnetic state, whose order, uneven filling of the orbitals or slight distortion can give a site a gradient or an asymmetry that the structure's symmetry forbids. Where it makes a site's atoms differ, the largest is given. An NQR line leaves out the hyperfine field of that order, which would split it.", "The remaining notes are on the crystal's structure and ground state.", "The gap in r²SCAN is typically 20 to 30% too narrow, by our tests.", "r²SCAN can choose the wrong magnetic order, or give one to a crystal that really has none."], "caution": "The crystal's structure or ground state is in some doubt; see the notes after the results.", "structure": {"cell": {"a": 13.864, "b": 8.291, "c": 5.066}, "sites": [["Gd", "8d", 0.1255, 0.0082, 0.1617], ["Si", "4c", 0.18, 0.25, 0.6233], ["Si", "4c", 0.461, 0.25, 0.1236], ["O", "4c", 0.0796, 0.25, 0.442], ["O", "4c", 0.1546, 0.25, 0.9328], ["O", "4c", 0.4011, 0.25, 0.8503], ["O", "8d", 0.0471, 0.584, 0.7891], ["O", "8d", 0.2317, 0.0883, 0.5162]], "relaxed_in": "r²SCAN", "starting_structure": "a measured one from the Crystallography Open Database"}, "values": {"sites": {"Gd": {"Vzz_1e21_V_per_m2": 10.1, "asymmetry": 0.58, "isotope": "155Gd", "quadrupole_coupling_size_MHz": 312, "highest_NQR_line_MHz": 164}, "Si1": {"Vzz_1e21_V_per_m2": 4.44, "asymmetry": 0.18}, "Si2": {"Vzz_1e21_V_per_m2": 4.77, "asymmetry": 0.05}, "O1": {"Vzz_1e21_V_per_m2": 7.15, "asymmetry": 0.04, "Vzz_axis": "towards a neighbouring Si", "isotope": "17O", "quadrupole_coupling_size_MHz": 4.42, "highest_NQR_line_MHz": 1.33}, "O2": {"Vzz_1e21_V_per_m2": 4.04, "asymmetry": 0.34, "Vzz_axis": "towards a neighbouring Si", "isotope": "17O", "quadrupole_coupling_size_MHz": 2.5, "highest_NQR_line_MHz": 0.733}, "O3": {"Vzz_1e21_V_per_m2": 4.34, "asymmetry": 0.42, "Vzz_axis": "towards a neighbouring Si", "isotope": "17O", "quadrupole_coupling_size_MHz": 2.68, "highest_NQR_line_MHz": 0.78}, "O4": {"Vzz_1e21_V_per_m2": 4.09, "asymmetry": 0.22, "Vzz_axis": "towards a neighbouring Si", "isotope": "17O", "quadrupole_coupling_size_MHz": 2.53, "highest_NQR_line_MHz": 0.752}, "O5": {"Vzz_1e21_V_per_m2": 4.13, "asymmetry": 0.67, "Vzz_axis": "towards a neighbouring Si", "isotope": "17O", "quadrupole_coupling_size_MHz": 2.56, "highest_NQR_line_MHz": 0.715}}}, "ground_state": {"method": "r²SCAN", "program": "dft", "energy_above_hull_meV_per_atom": 0, "magnetic_order": "antiferromagnetic", "kind_of_order_is_decided_in_this_method": false}, "notes_on_the_results": {"notes": ["By Löwdin's projections, O1's p orbital along the axis of Vzz holds 1.61 electrons, and the two across it 1.78 each on average; O3's p orbital along the axis of Vzz holds 1.64 electrons, and the two across it 1.74 each on average; O5's p orbital along the axis of Vzz holds 1.64 electrons, and the two across it 1.73 each on average. These counts move charge from anions to cations, so they compare only between sites with like neighbours, and to about 0.03 electron. So small an imbalance says little about the gradient.", "The remaining notes are on the crystal's structure and ground state.", "The crystal's relaxation began in space group Pna2_1 with 44 atoms in the primitive cell, and ended within 0.03 Å of the higher symmetry of space group Pnma.", "The magnetic order is undecided, since the lowest states are too close to rank with confidence."]}, "run_times": {"this_property": ["r²SCAN single point with electric field gradients (44 atoms, 72 k-points, spin-polarised): 85 s on 16 vCPUs (AMD EPYC).", "r²SCAN single point (44 atoms, 72 k-points, spin-polarised): 1.7 min on 16 vCPUs (AMD EPYC).", "Together these used 50 vCPU-minutes."]}}